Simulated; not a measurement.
{"reaction": "HfCl3(OH) → HfCl2(OH) + Cl", "what": "Loss of Cl from trichloro(hydroxo)hafnium as a radical, in the gas", "ligands": {"OH": "hydroxo"}, "about": "Each species is calculated as one uncharged molecule in vacuum, in its lowest form found, whatever its form in a real solid, liquid or vapour. Molecules are chosen to fill series, and some have never been made.", "series": ["Loss of Cl from MCl3(OH) as a radical, in the gas", "Loss of X from Hf(OH)X3 as a radical, in the gas", "Loss of Cl from HfCl3Z as a radical, in the gas", "Loss of Cl from HfClₙ(OH)₄₋ₙ as a radical, in the gas"], "method": {"program": "The DFT code, in Gaussian basis sets, with all electrons and scalar relativity (X2C).", "structures": "Shapes, conformers and spins were searched with the learned potential OrbMol-v2. The lowest few of each spin were then relaxed in PBE0-D3(BJ), which also gave the harmonic vibrations. That used x2c-TZVPPall on C and H, and the energies' basis on other atoms.", "energies": "Single points on those structures, each with a search for lower electronic states, in x2c-TZVPPall (quadruple zeta from K on) with added diffuse functions, and with no counterpoise correction. Open shells are unrestricted, and so is a singlet where that lowers it. Each species has the spin that is lowest in ωB97M-V, which is the main method. ωB97M(2) is a double hybrid. Its second-order term can fail badly for a partly filled d shell, above all in the first row.", "CCSD(T)": "On restricted Hartree–Fock orbitals, in x2c-TZVPPall, plus MP2's change on going to x2c-QZVPPall with added diffuse functions. Hf to Hg instead have cc-pwCVTZ-PP and cc-pwCVQZ-PP, with core potentials. The valence is correlated, with any shells just under it, and the rest is frozen. It isn't extrapolated to a complete basis.", "thermal_terms": "An ideal gas at 1 bar, of rigid rotors with PBE0-D3(BJ)'s unscaled harmonic vibrations. The entropy of modes under about 100 cm⁻¹ is damped by Grimme's formula. Only one conformer counts, so entropies and free energies of floppy molecules are rough. All the methods share these terms, and the spin–orbit shift.", "charges_and_bond_orders": "Intrinsic charges and spin populations come from the DFT code's own form of intrinsic atomic orbitals, and bond orders are Wiberg–Mayer indices in similar orbitals.", "spin_orbit_coupling": "Its shift is that of self-consistent two-component PBE0, in a triple-zeta basis with spin–orbit core potentials on heavy atoms. A light degenerate radical has its first-order lowering instead, and a free F, Cl or Br atom has its hydride's shift plus that lowering (an atom's from the DFT code's built-in PBE atom)."}, "check_against_measurements": "This reaction counts as unchecked, as the check had too few cases like it. On 30 measured transition metals' bond enthalpies (nearly all to F, Cl or methyl, and none of them to Zr or Hf), ωB97M-V is off by a mean of 18 kJ/mol (4.8%), and passes the marks that were set beforehand.", "check_of_the_search": "Of 139 random reactions that were searched again, with 2.5 times the effort and other random starts, 0 of 263 species and 2 of 32 saddles came out over 4 kJ/mol lower. The largest fall in a barrier was 41 kJ/mol (13%). The reaction enthalpies moved by a mean of 0.1 kJ/mol (0.04%). That leaves out 1 whose repeat hadn't ended.", "products_less_reactants": {"enthalpy_at_298_K_kJ_per_mol": {"ωB97M-V": 508.5, "PBE0-D3(BJ)": 502.5, "r²SCAN-D4": 508.0, "ωB97M(2)": 505.7, "CCSD(T)": 505.2}, "agreement": "The 5 values agree on its sign. They span 6 kJ/mol, or 1% of ωB97M-V's.", "its_parts_kJ_per_mol": {"ωB97M-V electronic energy": 514.5, "spin–orbit shift": -4.0, "PBE0-D3(BJ) zero-point energy": -3.8, "heating to 298 K": 1.9}, "PBE0-D3(BJ)_entropy_at_298_K_J_per_mol_K": 139, "ωB97M-V_Gibbs_energy_at_1_bar_kJ_per_mol": {"298 K": 467, "500 K": 439, "700 K": 411}, "D3(BJ)_dispersion's_part_of_PBE0's_value_kJ_per_mol": 6.6}, "the_broken_bond_in_PBE0-D3(BJ)": {"ligand": "Cl", "distances_Å": {"Hf–Cl": 2.321}, "bond_order": 1.02, "relaxed_force_constant_N_per_m": 248, "ligand's_intrinsic_charge_e": -0.35, "ligand's_Bader_charge_e": -0.63, "electronic_energy_to_part_the_unrelaxed_fragments_kJ_per_mol": 534, "their_relaxation_afterwards_kJ_per_mol": {"the rest": -26, "the ligand": 0}}, "ceilings_on_the_rate": {"method": "A rough ceiling, as no path was searched: the equilibrium constant, times the rate at which the two products would rejoin if every collision of hard spheres 5 Å across did so, and at most kT/h. A barrier to rejoining, a change of spin or the need to line up makes the real rate lower, perhaps by powers of ten. It's the forward rate alone, in the high-pressure limit, so a small molecule at a reactor's pressure can be far slower, and a surface far faster. The rates aren't checked against measurements, and an error of 10 kJ/mol changes one 8-fold at 300 °C. The methods share their entropies, whose error can be tenfold too, and isn't in the spread.", "200 °C": {"log10_of_the_rate_per_s": {"ωB97M-V": -39.1, "PBE0-D3(BJ)": -38.4, "r²SCAN-D4": -39.0, "ωB97M(2)": -38.7, "CCSD(T)": -38.7}, "spread_across_methods_in_powers_of_ten": 0.7, "in_ωB97M-V": {"set_by": "the products' parting", "ΔH_kJ_per_mol": 508, "log10_of_the_prefactor_of_exp(−ΔH/RT)_per_s": 17.1}}, "300 °C": {"log10_of_the_rate_per_s": {"ωB97M-V": -29.3, "PBE0-D3(BJ)": -28.8, "r²SCAN-D4": -29.2, "ωB97M(2)": -29.0, "CCSD(T)": -29.0}, "spread_across_methods_in_powers_of_ten": 0.6, "in_ωB97M-V": {"set_by": "the products' parting", "ΔH_kJ_per_mol": 508, "log10_of_the_prefactor_of_exp(−ΔH/RT)_per_s": 17.0}}, "400 °C": {"log10_of_the_rate_per_s": {"ωB97M-V": -22.5, "PBE0-D3(BJ)": -22.0, "r²SCAN-D4": -22.4, "ωB97M(2)": -22.2, "CCSD(T)": -22.2}, "spread_across_methods_in_powers_of_ten": 0.5, "in_ωB97M-V": {"set_by": "the products' parting", "ΔH_kJ_per_mol": 508, "log10_of_the_prefactor_of_exp(−ΔH/RT)_per_s": 17.0}}}, "species": [{"species": "HfCl3(OH)", "name": "trichloro(hydroxo)hafnium", "formula": "HCl3HfO", "spin": "singlet", "starts_relaxed": {"by the learned potential": 24, "by DFT, until clearly higher": 3}, "in_PBE0-D3(BJ)": {"bonds_to_the_centre": [{"ligand": "Cl", "count": 3, "distances_Å": {"Hf–Cl": 2.321}, "bond_order": 1.02, "relaxed_force_constant_N_per_m": 248, "ligand's_intrinsic_charge_e": -0.35}, {"ligand": "OH", "count": 1, "distances_Å": {"Hf–O": 1.87}, "bond_order": 1.14, "relaxed_force_constant_N_per_m": 495, "ligand's_intrinsic_charge_e": -0.3}], "angles_degrees": {"Cl–Hf–Cl": [110], "Cl–Hf–O": [109]}, "centre's_charge_e": {"intrinsic": 1.35, "Bader": 2.52}, "dipole_moment_D": 2.77, "highest_filled_level_eV": -9.31, "orbital_gap_eV": 7.9, "zero_point_energy_kJ_per_mol": 41.4, "entropy_at_298_K_J_per_mol_K": 388, "strongest_harmonic_infrared_bands_[cm⁻¹,km/mol]": [[148, 19], [202, 295], [387, 170], [747, 133], [4019, 358]], "atoms_Å": "Hf 0.000 0.000 0.000; Cl 0.338 -1.470 -1.764; Cl 0.078 2.184 -0.780; Cl -2.062 -0.416 0.981; O 1.346 -0.246 1.275; H 2.031 -0.372 1.922"}}, {"species": "HfCl2(OH)", "name": "dichloro(hydroxo)hafnium", "formula": "HCl2HfO", "spin": "doublet", "⟨S²⟩_in_ωB97M-V": 0.751, "starts_relaxed": {"by the learned potential": 24, "by DFT, until clearly higher": 5}, "in_PBE0-D3(BJ)": {"bonds_to_the_centre": [{"ligand": "Cl", "count": 2, "distances_Å": {"Hf–Cl": 2.328}, "bond_order": 0.99, "relaxed_force_constant_N_per_m": 235, "ligand's_intrinsic_charge_e": -0.38}, {"ligand": "OH", "count": 1, "distances_Å": {"Hf–O": 1.877}, "bond_order": 1.14, "relaxed_force_constant_N_per_m": 474, "ligand's_intrinsic_charge_e": -0.32}], "angles_degrees": {"Cl–Hf–Cl": [123], "Cl–Hf–O": [119]}, "centre's_charge_e": {"intrinsic": 1.09, "Bader": 2.0}, "centre's_intrinsic_spin_population": 1.04, "dipole_moment_D": 2.74, "highest_filled_level_eV": -5.64, "orbital_gap_eV": 3.51, "zero_point_energy_kJ_per_mol": 37.6, "entropy_at_298_K_J_per_mol_K": 362, "strongest_harmonic_infrared_bands_[cm⁻¹,km/mol]": [[187, 166], [324, 98], [383, 75], [733, 129], [4019, 310]], "atoms_Å": "Hf 0.000 0.000 0.000; Cl 2.102 -0.586 -0.810; Cl -1.976 -0.635 -1.052; O -0.108 1.026 1.568; H -0.160 1.545 2.363"}}, {"species": "Cl", "name": "chlorine atom", "formula": "Cl", "smiles": "[Cl]", "spin": "doublet", "⟨S²⟩_in_ωB97M-V": 0.752}], "run_times": ["search over shapes, conformers and spins, with the learned potential OrbMol-v2, 2 runs (5 to 6 atoms): 20 to 22 s each on 4 vCPUs (AMD EPYC).", "PBE0-D3(BJ) relaxations and vibrations, in the DFT code, 3 runs (1 to 6 atoms): 5 to 1,087 s each on 4 vCPUs (AMD EPYC, Intel Xeon).", "single points in four functionals, with PBE0's charges and bond orders, in the DFT code, 3 runs (1 to 6 atoms): 7 to 119 s each on 4 vCPUs (AMD EPYC, Intel Xeon).", "PBE0 single points without and with spin–orbit coupling, in the DFT code, 3 runs (2 to 6 atoms): 3 to 45 s each on 4 vCPUs (AMD EPYC).", "CCSD(T) in a triple-zeta basis, and MP2 in a quadruple-zeta one, in the DFT code (6 atoms): 36 s on 16 vCPUs (AMD EPYC).", "CCSD(T) in a triple-zeta basis, and MP2 in a quadruple-zeta one, in the DFT code (5 atoms): 168 s on 8 vCPUs (AMD EPYC).", "CCSD(T) in a triple-zeta basis, and MP2 in a quadruple-zeta one, in the DFT code (1 atoms): 4 s on 4 vCPUs (AMD EPYC).", "PBE0-D3(BJ) single points of the two unrelaxed fragments, in the DFT code (5 atoms): 15 s on 4 vCPUs (AMD EPYC)."]}